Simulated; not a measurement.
{"formula": "Ge3Sb4O12", "space_group": "I-43d", "property": "piezoelectric response", "method": {"name": "r²SCAN, from the Berry phases and stresses of strained cells, the Born charges and the vibrations at Γ, at 0 K", "program": "dft", "known_error": "In our tests of r²SCAN on three crystals like wurtzite, d₃₃ was 2 to 20% from the measured one, and a soft crystal's coefficients, or those whose electrons' and atoms' parts largely cancel, can be much further off."}, "notes": ["The coefficients are the independent ones of one domain, in Voigt's notation, with x along a and y in the plane of a and b. e is for a held strain, and d for a free crystal.", "The values leave out spin–orbit coupling.", "The remaining notes are on the crystal's structure and ground state.", "The gap in r²SCAN is typically 20 to 30% too narrow, by our tests."], "caution": "Some of these results are doubtful; see the notes after them.", "values": {"largest_longitudinal_e_C_per_m2": 0.09, "largest_longitudinal_d_pC_per_N": 1.1, "largest_shear_d_pC_per_N": 1.9, "size_of_hydrostatic_d_pC_per_N": 0.0, "largest_longitudinal_g_mV_m_per_N": 11.7, "largest_thickness_coupling_k2_percent": 0.1, "largest_shear_thickness_coupling_k2_percent": 0.2, "largest_clamped_film_e31f_C_per_m2": 0.08, "largest_harvesting_figure_GPa": 0.1, "e_C_per_m2": {"e14": -0.08}, "d_pC_per_N": {"d14": -1.9}, "elastic_constants_GPa": {"C11": 81.2, "C12": 13.8, "C44": 40.0}}, "structure": {"cell": {"a": 10.553}, "sites": [["Ge", "12a", 0.375, 0, 0.25], ["Sb", "16c", 0.0979, 0.0979, 0.0979], ["O", "48e", 0.0337, 0.1189, 0.6786]], "relaxed_in": "r²SCAN", "starting_structure": "a calculated one from the Materials Project"}, "ground_state": {"method": "r²SCAN", "program": "dft", "energy_above_hull_meV_per_atom": 8, "magnetic_order": "none"}, "notes_on_the_results": {"notes": ["The longitudinal e is largest in size along [111], at −0.09 C/m². Of that, −0.24 comes from the electrons with the atoms held, and +0.15 from the atoms' shifts, to which the vibration at 746 cm⁻¹ (89% O and 11% Ge, by kinetic energy) gives +0.35.", "A plate's most nearly longitudinal thickness vibration has a coupling k² of up to 0.1%, with the plate's normal along [111]. Along it, the static permittivity with the cell held is 10.8, and the stiffness against stretching is 90 GPa. A shear thickness vibration's k² is up to 0.2%, with the normal along [110]. Its motion is along (x, y, z) = (0.00, 0.00, 1.00), with an e of 0.08 C/m² in size and a stiffness at zero field of 40.0 GPa. The static permittivity along that normal is 10.8.", "In a film that its substrate holds in the plane, the transverse coefficient e₃₁,f, which is the charge on its faces for a stretch in the plane, is up to 0.08 C/m² in size, with the film's normal along [001]. With that normal, e₃₁,f is −0.08 C/m² for a stretch along (x, y, z) = (0.71, 0.71, 0.00), against +0.08 for one across that. Of the −0.08, −0.21 comes from the electrons with the atoms held, and +0.13 from the atoms' shifts, to which the vibration at 746 cm⁻¹ (89% O and 11% Ge, by kinetic energy) gives +0.30. The harvesting figure e₃₁,f²/ε is up to 0.1 GPa, with the normal along [001], where the film's relative permittivity is 10.8.", "In size, the largest longitudinal d is 1.1 pC/N, along [111]. The largest voltage coefficient g of a plate with electrodes on its faces, which is d over the free crystal's permittivity, both along its normal, is 11.7 mV m/N, along [111]. The largest shear coefficient of any cut is 1.9 pC/N in size, with the field along [001], and the shear in the plane normal to the field. The crystal isn't polar, so an equal pressure on all sides gives no polarisation.", "No total e here reaches 0.1 C/m², and two programs' values can differ by 0.02 C/m², so e and the figures that follow from it are rough."]}, "run_times": {"this_property": ["r²SCAN DFPT Γ-point phonons, permittivity and Born charges with their ground state (38 atoms, 3×3×3 k-mesh, further k-points of its own for the field's response): 1.9 min on 16 vCPUs (AMD EPYC).", "r²SCAN single point with Berry-phase polarisation, 3 runs (38 atoms, 3×3×3 k-mesh): 2.4 to 4.4 min each on 4 vCPUs (AMD EPYC), summing to 11 min.", "Together these used 74 vCPU-minutes."]}}